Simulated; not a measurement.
{"formula": "K3Ce3InSe8", "space_group": "R-3m", "property": "orbital make-up of the electronic states", "method": {"name": "r²SCAN+rVV10, with Löwdin's projections of the states", "program": "our DFT code", "known_error": "In our tests on 61 crystals, our DFT code and VASP agreed within 0.05 eV on a centre and 1 point on a share nine times in ten, but another choice of orbitals often changes a share by 10 to 60% of itself, and typically moves a centre by 0.1 eV, or by 0.3 for an early metal's d and 0.7 for a metal's p."}, "notes": ["Our DFT code projects the states on free atoms' orbitals, made orthogonal by Löwdin's method, and our own script averages over energy, so counts and shares are approximate.", "A shell's centre is the mean energy of the middle 80% of its filled states, over all its element's atoms, and its marks are the means around their 10% and 90% points. Its count includes its share of the bonds, so a formally empty shell has one too.", "Densities of states are of both spins, and are converged to about 5%, except beside narrow peaks and in dips. Those at the Fermi level are averaged over about 0.1 eV, so beside a steep edge they take in its tail.", "The empty d shell of K isn't projected on, though those of Ca, Sr and Ba are. So the other atoms' figures take in part of that weight, and can read up to about a fifth higher than they would beside one of those three.", "Most metals' empty p shells aren't projected on, so their neighbours' counts and shares take in part of that weight.", "The d shell of Ce is wide enough to take in part of the neighbours' states, so its weight in the filled states and at the Fermi level can be too high.", "These states are calculated without spin–orbit coupling, which would split Ce 4f, In 5p and Se 4p.", "The remaining notes are on the crystal's structure and ground state.", "r²SCAN leaves the 4f electron of trivalent Ce at the Fermi level, which can make an insulator a metal. A partly filled 4f shell has several states in r²SCAN, and a calculation can end in one that is up to 0.1 eV per atom above the lowest.", "r²SCAN+rVV10 can give a metal moments that are too large, or that the real one lacks, and can choose the wrong order."], "caution": "The crystal's structure or ground state is in some doubt; see the notes after the results.", "structure": {"cell": {"a": 8.449, "c": 22.993}, "sites": [["K", "9d", 0.5, 0, 0.5], ["Ce", "9e", 0.5, 0, 0], ["In", "3a", 0, 0, 0], ["Se", "6c", 0, 0, 0.2626], ["Se", "18h", 0.161, 0.839, 0.068]], "relaxed_in": "r²SCAN+rVV10", "starting_structure": "a calculated one from the Alexandria database"}, "values": {"filled_shells": {"K 3p": {"electrons_per_atom": 6.0, "centre_eV": -13.82, "lower_mark_eV": -13.9, "upper_mark_eV": -13.6}, "Ce 5d": {"electrons_per_atom": 1.9, "centre_eV": null, "lower_mark_eV": null, "upper_mark_eV": -1.7}, "Ce 4f": {"electrons_per_atom": 1.1, "centre_eV": -0.53, "lower_mark_eV": -1.9, "upper_mark_eV": 0.0}, "In 5s": {"electrons_per_atom": 1.0, "centre_eV": -5.71, "lower_mark_eV": -11.0, "upper_mark_eV": -5.2}, "In 5p": {"electrons_per_atom": 1.6, "centre_eV": null, "lower_mark_eV": null, "upper_mark_eV": -2.3}, "Se 4p": {"electrons_per_atom": 4.7, "centre_eV": -2.13, "lower_mark_eV": -3.3, "upper_mark_eV": -1.2}}, "states_at_the_fermi_level_per_eV_per_atom": 0.95, "mean_states_per_eV_per_atom_in_ranges_from_the_fermi_level": {"−1.5 to 0 eV": 0.63, "−0.3 to 0 eV": 0.44, "0 to 0.3 eV": 0.22, "0 to 1.5 eV": 1.27}, "shares_at_the_fermi_level_percent": {"Ce 4f": 100}, "states_at_the_fermi_level_per_eV_per_atom_of_its_element": {"Ce 5d": 0.007, "Ce 4f": 4.71, "In 5s": 0.001, "In 5p": 0.001, "Se 4p": 0.004}}, "ground_state": {"method": "r²SCAN+rVV10", "program": "our DFT code", "energy_above_hull_meV_per_atom": 60, "magnetic_order": "ferromagnetic", "kind_of_order_is_decided_in_this_method": false}, "notes_on_the_results": {"notes": ["Part of Ce 5d lies far down, among the s bands, which pull its lower mark down to −11.5 eV, and can pull its centre too, which comes out at −3.41 eV, so neither is given as a value.", "Part of In 5p lies far down, among the s bands, which pull its lower mark down to −12.2 eV, and can pull its centre too, which comes out at −5.29 eV, so neither is given as a value.", "Energies are from the Fermi level, and states are counted down to −12 eV, or −17 for K 3p, Ce 5d, In 5s, In 5p and Se 4p. A shell may have gaps between its marks, so its centre is a mean and needn't be a level. Weight in a distant band can pull a mark far out, and the centre too.", "Within 1.5 eV of the Fermi level the density of states, per eV and atom and averaged over about 0.1 eV, is highest (5.35) at +1.45 eV. Unaveraged, it is under 0.002, as in a gap or a very light band, from about −0.83 to −0.08 eV.", "The remaining notes are on the crystal's structure and ground state.", "The magnetic order is undecided, since the lowest states are too close to rank with confidence.", "The magnetic order is in doubt, since the runs that ranked the orders may have filled the orbitals differently.", "The ground state's Fermi level lies less than 0.1 eV above a gap of about 0.8 eV, with 2 electrons between them for every 15 atoms, and less than 0.1 eV below a gap of about 0.5 eV, with 1 hole between them for every 15 atoms."]}, "run_times": {"this_property": ["Our DFT code, r²SCAN+rVV10 single point with density of states (15 atoms, 5×5×5 k-mesh, 10×10×10 k-mesh for the density of states, spin-polarised): 5.0 min on 16 vCPUs (Intel Xeon)."]}}